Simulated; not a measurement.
{"formula": "HfCoSn", "space_group": "P-62m", "property": "phonon-limited electrical resistivity", "method": {"name": "An attempt at harmonic phonons and their coupling to the electrons by linear response in r²SCAN, without spin–orbit coupling", "program": "dft", "known_error": "In our tests, several metals that have been made had an imaginary phonon in PBEsol, and of the 48 that didn't, three had one in r²SCAN."}, "notes": ["The run wasn't on the structure given, but on the one to which it relaxes again in r²SCAN without moments.", "The remaining notes are on the crystal's structure and ground state.", "r²SCAN puts the magnetic metals Cr, Fe and Co too low in energy beside many of their compounds, so one that has been made can seem unstable, most of all where that element is among its competing phases.", "r²SCAN can give a metal moments that are too large, or that the real one lacks, and can choose the wrong order."], "structure": {"cell": {"a": 7.108, "c": 3.544}, "sites": [["Hf", "3f", 0.3943, 0, 0], ["Co", "1a", 0, 0, 0], ["Co", "2d", "1/3", "2/3", 0.5], ["Sn", "3g", 0.7349, 0, 0.5]], "relaxed_in": "r²SCAN", "starting_structure": "a calculated one from the Materials Project"}, "values": {"resistivity_300K_microohm_cm": null}, "ground_state": {"method": "r²SCAN", "program": "dft", "energy_above_hull_meV_per_atom": 13, "magnetic_order": "antiferromagnetic"}, "notes_on_the_results": {"notes": ["No value is given. The ground state has moments, which a run in PBEsol didn't keep, and this calculation is of the crystal without them.", "In r²SCAN it has an imaginary harmonic phonon, of 14.6i meV at q = (0, 0, 0.5) in the reciprocal axes of the cell that is given. The crystal may distort, or be held by its atoms' own motion, or the functional may be wrong. In that phonon, Co has 97% of the atoms' mean square displacement. That displacement is 97% along c. Of the mean square motion between Co and its nearest neighbours (Sn and Hf), 18% is along the bonds and the rest across them.", "The remaining notes are on the crystal's structure and ground state.", "The crystal's relaxation began in space group P-62c with 18 atoms in the primitive cell, and ended within 0.03 Å of the higher symmetry of space group P-62m."]}, "run_times": {"this_property": ["r²SCAN single point, 2 runs (9 atoms): 12 s (112 k-points) and 26 s (686 k-points) on 4 vCPUs (AMD EPYC).", "r²SCAN relaxation (9 atoms, 297 k-points, 5 steps): 27 s on 4 vCPUs (AMD EPYC).", "r²SCAN DFPT electron–phonon coupling with its ground state, Boltzmann resistivity and Eliashberg equations, stopped early after an imaginary phonon (9 atoms, 128 k-points, 16-point q-mesh): 2.8 min on 60 vCPUs (Intel Xeon).", "Together these used 2.9 vCPU-hours."]}}